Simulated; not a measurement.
{"formula": "AgCl", "space_group": "Fm-3m", "property": "the gap and the moments in a hybrid functional", "method": {"name": "a hybrid functional, starting from the crystal as relaxed in r²SCAN", "program": "dft", "settings": {"hybrid": "r2SCAN0"}, "run_in": "r²SCAN0", "as_run": ["The DFT code calculated the crystal as relaxed in r²SCAN, with no atom moved, in r²SCAN0, which has 25% exact exchange at every range, with the rest of exchange and correlation from r²SCAN."], "in_general": "Bands and any moments are made self-consistent in the hybrid from the ground state's magnetic order, with atoms held and without spin–orbit coupling. The less a crystal screens, the more exact exchange it needs. In our tests against 125 nonmagnetic solids' measured gaps, HSE06 was mostly nearer where PBE0 gave under 5 eV, which averaged 0.5 too wide. PBE0 was nearer above. Beyond 6.5 eV both fell short. The DFT code gives the levels and the moments, and our own scripts find the band edges among them."}, "notes": ["The DFT code calculated the crystal as relaxed in r²SCAN, with no atom moved, in r²SCAN0, which has 25% exact exchange at every range, with the rest of exchange and correlation from r²SCAN."], "values": {"band_gap_by_r²SCAN0_in_eV": 3.49}, "structure": {"cell": {"a": 5.545}, "sites": [["Ag", "4a", 0, 0, 0], ["Cl", "4b", 0.5, 0.5, 0.5]], "relaxed_in": "r²SCAN", "starting_structure": "a measured one from the Crystallography Open Database"}, "notes_on_the_results": {"notes": ["Band gap (r²SCAN0): 3.49 eV, indirect, from L to Γ. The least direct gap is 5.63 eV, at a point near k = (0.11, 0.11, 0). r²SCAN's own gap is 1.48 eV, and its least direct gap is 3.56 eV. Here k is in the reciprocal axes of the conventional cell."]}, "run_times": {"this_calculation": ["r²SCAN0 single point with band energies (2 atoms, 7×7×7 k-mesh, bands at 2 k-points): 59 s on 16 vCPUs (Intel Xeon)."]}}